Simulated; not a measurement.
{"film": "amorphous In–Ga–Sn oxide (In:Ga:Sn = 4:1:1)", "defect": "an oxygen vacancy", "series": "Oxygen vacancies in amorphous In–Ga–Sn oxide (In:Ga:Sn = 4:1:1), from site to site", "method": "Plane-wave PAW DFT in our DFT code, at the one k-point (¼, ¼, ¼) and at the film's own fixed lattice. r²SCAN found the structures, with the middle of a smooth cutoff at 330 eV in the searches and then at 540 eV. HSE06, DD-PBE0 and HISS are single points at those structures, at 510 eV. DD-PBE0 has 1/ε∞ = 0.254 of exact exchange, by the film's calculated ε∞, and HISS is a double range-separated hybrid. An even number of electrons was relaxed without spin, and then tested for a lower magnetic state in r²SCAN, but in the hybrids only at saddles with a narrow gap. \"HSE06, relaxed\" is no single point, but has each structure converged again in HSE06. At each charge DFT relaxed starting structures about the site, and for a full shell that stayed there a learned potential proposed more. The lowest form at the site was taken, which needn't be the lowest in the cell. Where hops were searched, it then settled, step by step, into any lower minimum that it reaches with its electrons kept, either over less than 0.2 eV or, if that minimum is no hop away, by a way no higher than its lowest hop. Values are for the settled form unless they say otherwise. A vacancy lies at that O site of the perfect film which is left over when all O are matched to those by the least movement, so it can move while trapped electrons stay on some of the same metals. An ionised one often settles at another site, and its main level then includes that move. Annealing, which wasn't done, would let an ionised one find lower sites and the glass close up further about it, and so raise its levels. Where no other start held two electrons, some moved metals or an O by 1 to 3 Å to make room for them, and how fast such a form arises is unknown. A formation energy has the Fermi level at the conduction edge, counts O from ½O₂ and H from ½H₂ at rest, and has Kumagai and Oba's correction for a charge's images. A level (q/q′) is the Fermi level at which those charges tie. Levels are counted from the same method's conduction edge in the perfect cell, with its atoms at rest, so a negative one is in the gap and a positive one in the band. That edge is at Γ, from a 2×2×2 mesh. Electrons that spread over more than a quarter of the atoms are the band's, and give no value. Atoms' shares and charges, lengths and harmonic wavenumbers are r²SCAN's. A free energy adds the ideal gas and three modes for each atom that comes or goes, and no other change in the film's vibrations or edges. To see whether the glass itself had relaxed, each full shell's form was undone, with any missing O put back in the best of up to 25 holes. A form one hop away wasn't, and may include such a gain. It's the end of one of the lowest few hops, and others may end lower. A metal counts as bonded to O and to H within 2.65 and 2.45 Å for In, 2.35 and 2.2 Å for Ga and 2.6 and 2.35 Å for Sn. A bond to O is broken or made if it passes that by 0.15 Å on both sides. Coordinates are in Å from the O, the vacant site, the H or the middle of two H.", "film's_making": "The film is modelled by 6 cubic and periodic cells of 155 atoms, with no surface and no hydrogen of their own. They're fully oxidised (In at +3, Ga at +3, Sn at +4), so no cation dopes them, and they have no carriers. A learned potential cooled each from a melt, at 30 K/ps from 1,900 to 700 K, at no pressure. Its cations began mixed at random, and cells so small can't show whether they would separate. r²SCAN relaxed the cells to zero pressure, though a cube keeps a shear stress, mostly of 1 to 2 GPa, and aged them: it put a vacancy (neutral, and +2) or a proton at each O, or a hydride beside each metal atom, relaxed, undid that and relaxed again, and kept forms that were over 0.04 eV lower with no O–O or metal–metal bond. A wider search can still find lower ones. A sputtered or ALD film isn't made so, and its structure may differ.", "known_errors": "A random sample of defects was repeated, across some tens of amorphous oxides of In or Sn with various other cations. At the same structures, 34 r²SCAN levels differed in VASP by 0.03 eV, and 70 formation energies by 0.05 (root mean squares; 2 and 4% of the gap). From each method's conduction edge, 136 levels lay on average 0.53 eV higher in r²SCAN than in the RPA with G₀W₀'s edge, and 0.38 higher in HSE06 (20 and 14% of G₀W₀'s gap). DD-PBE0's and HISS's differed from the RPA's by 2 and 4% of it (root mean squares), though their gaps are 19 and 23% wider. None of those was a one-electron level, or that of a hydroxyl's own search. The following tests are of the same methods in amorphous In–Ga–Zn oxides, and not in this film. At 34 sites r²SCAN's search was repeated with twice the effort and another seed. Of their 60 forms, 49 kept their energy within 0.05 eV. Seven came out lower, by up to 0.4 eV (about 30% of r²SCAN's gap), and four higher, by up to 0.75. Forms in five compositions were relaxed again in cells eight times as large, in r²SCAN at the lower cutoff and with no new search. Some bare vacancies then gave their electrons to the band, and fell by 0.4 to 1.5 eV (30% of r²SCAN's gap or more), so the small cell can hold forms that a film wouldn't. They were all three neutral ones whose filled level lay within 0.3 eV of the conduction edge, three of 13 from there to 0.7, and seven of nine at +1 within 0.6, but none of 13 deeper forms. With electrons kept at the defect, 39 levels moved by 0.05 eV (root mean square; 4% of that gap), and 81 formation energies by 0.06, but 20 others, in which more than five atoms move over 0.5 Å, by 0.18 (15%). Where the ionised vacancy barely stays at its site, how far it settles depends on the search. ", "lab_check": "Nothing that this method gives for defects in this film has been checked against measurements. Against six measured amorphous oxides with Sn or Mg, HSE06's gaps were on average 31% too narrow, and HISS's and DD-PBE0's 12 and 15% off (root mean squares). What follows is of the same method in oxides of In, Ga and Zn alone. We found no measured thermodynamic level or formation energy of this defect in an amorphous film, so those and their trends with composition are unchecked. In crystalline ZnO, each method makes the vacancy deep, with no stable +1 charge, as is observed. Its filled level's depth there was 32% (1.0 eV) less than its absorption peak's energy in HSE06, which misses our bar of 0.8 eV, and 9 to 11% less in DD-PBE0 and HISS. With no bar set, 53 neutral vacancies' filled levels in amorphous InGaZnO₄ were compared with the mean optical depths of states in two sorts of transistor, which were put down to vacancies only by comparison with DFT. On average HSE06's were 17 and 31% too shallow, DD-PBE0's 36 and 13% too deep, and HISS's within 15%. HSE06's gap of amorphous InGaZnO₄ is 21% under measured ones, and DD-PBE0's and HISS's are 8 to 9% over.", "cell": {"atoms": "In40 Ga10 Sn10 O95", "side_Å": 12.57, "film's_density_g/cm³": 6.61}, "site": "cell 6, site 123 (In3Ga), an O that was chosen at random, apart from its cell's others", "that_O_in_the_perfect_film": {"its_metals_(and_how_many_O_each_has)": "Ga at 1.92 Å (4 O), In at 2.22 Å (6 O), In at 2.24 Å (6 O), In at 2.33 Å (6 O)", "Bader_charge_e": -1.29, "electron's_potential_energy_over_the_mean_at_O_eV": -0.24, "atoms_within_3.5_Å_xyz": "O 0.00 0.00 0.00; Ga 1.00 -1.38 -0.90; In -0.01 -0.65 2.12; In -0.01 2.21 -0.35; In -1.85 -0.22 -1.40; O -0.63 -2.46 -0.77; O 2.72 0.18 -0.49; O -2.69 -0.72 0.40; O 1.32 -0.72 -2.59; O -1.39 2.39 1.28; O -1.78 2.01 -1.63; O 1.79 2.61 0.66; O 1.01 1.14 2.86; O 1.06 2.17 -2.22; O 1.49 -2.08 2.09; O 2.35 -2.52 -0.41"}, "cell's_gap_eV": {"r²SCAN": 1.16, "HSE06": 2.16, "DD-PBE0": 2.89, "HISS": 3.15, "HSE06, relaxed": 2.25}, "calculated_static_permittivity_in_the_correction": 15.8, "charges": [{"charge": "+2", "starting_structures": "30, of which 5 went to another place or bonding", "film's_change": {"furthest_move": "O by 1.17 Å", "move_over_0.5_Å": "4 O, 1 Ga and 2 In", "bonds_broken": "3 In–O", "bonds_made": "5 In–O and 1 Ga–O"}, "atoms_within_3.5_Å_xyz": "O -2.26 -0.80 0.17; In -0.15 2.41 -0.46; In 0.23 -0.87 2.39; O 0.21 -1.01 -2.34; O 2.58 0.25 -0.35; Ga 0.93 -2.37 -1.44; O -0.45 -2.92 -0.33; O -1.32 2.46 1.25; In -2.10 -1.03 -1.97; O 1.09 1.02 2.79; O 1.68 2.66 0.66; O 0.94 2.13 -2.23; O -1.66 -0.01 2.88; O 1.60 -2.29 1.96; Ga 2.56 1.22 -1.92; O -1.87 2.31 -1.73", "formation_energy_eV": {"r²SCAN": 2.78, "HSE06": 2.8, "DD-PBE0": 3.45, "HISS": 3.84, "HSE06, relaxed": 2.88}, "of_which_the_images'_correction_in_r²SCAN_eV": 0.34, "a_lower_form_one_hop_away": {"hop": "the vacancy moves", "barrier_in_r²SCAN_eV": 0.38, "formation_energy_eV": {"r²SCAN": 1.0, "HSE06": 0.94, "DD-PBE0": 1.6, "HISS": 1.9, "HSE06, relaxed": 0.95}}}, {"charge": "+1", "starting_structures": "3, of which 3 gave electrons to the conduction band", "no_form": "r²SCAN found none here, and the hybrids weren't tried."}, {"charge": "0", "starting_structures": "35, of which 22 gave electrons to the conduction band", "trapped_electrons": {"of_the_highest_filled_level": "In with 5 O has 17% (and gains 0.54 e), Ga with 4 O has 14% (and gains 0.44 e)", "closest_of_those_metals": "In–Ga at 2.90 Å, against 3.26 in the perfect film"}, "film's_change": {"furthest_move": "O by 0.53 Å", "move_over_0.5_Å": "1 O", "bonds_made": "1 In–O"}, "atoms_within_3.5_Å_xyz": "Ga 1.01 -1.28 -0.69; In 0.05 -0.65 1.97; In -0.16 2.38 -0.40; In -1.94 -0.45 -1.59; O -0.65 -2.34 -0.79; O -2.45 -0.66 0.40; O 2.62 0.16 -0.43; O 1.14 -0.59 -2.44; O -1.77 1.77 -1.65; O -1.41 2.37 1.29; O 1.66 2.57 0.68; O 1.01 2.23 -2.19; O 1.04 1.14 2.93; Ga 2.51 1.06 -2.07; O 1.56 -2.12 2.24; O 2.35 -2.52 -0.38; O -1.74 0.08 3.02", "trapped_electrons'_Kohn–Sham_level_eV": {"r²SCAN": -0.06, "HSE06": -0.44, "DD-PBE0": -1.08, "HISS": -0.81, "HSE06, relaxed": -0.74}, "formation_energy_eV": {"r²SCAN": 4.13, "HSE06": 3.95, "DD-PBE0": 4.0, "HISS": 4.55, "HSE06, relaxed": 3.93}}], "level_(+2/0)_from_the_conduction_edge_eV": {"r²SCAN": 0.67, "HSE06": 0.58, "DD-PBE0": 0.27, "HISS": 0.35, "HSE06, relaxed": 0.53}, "that_level_with_the_lower_forms_one_hop_away_eV": {"r²SCAN": 1.56, "HSE06": 1.5, "DD-PBE0": 1.2, "HISS": 1.32, "HSE06, relaxed": 1.49}, "stable_charge_at_the_conduction_edge,_before_any_hop": {"r²SCAN": "+2", "HSE06": "+2", "DD-PBE0": "+2", "HISS": "+2", "HSE06, relaxed": "+2"}, "those_methods_agree_on_it": true, "notes": ["At charge 0, in r²SCAN, the highest filled level lies over the conduction edge or within 0.3 eV of it, so in a larger cell the band may take its electrons.", "At charge 0, r²SCAN's search found a way under 0.2 eV high on which it gives electrons to the conduction band."], "note_on_the_runs": "A run of rough relaxations has up to four, with the time of all and the steps of the longest.", "run_times": ["rough r²SCAN relaxations of a search, in our DFT code, 30 runs (154 to 155 atoms): 59 to 1,849 s each on 4 vCPUs (AMD EPYC, Intel Xeon).", "relaxations with a learned potential, and not DFT, 2 runs (154 atoms): 5 to 6 s each on one shared H100.", "r²SCAN relaxation and single point, in our DFT code, 3 runs (154 to 155 atoms): 205 to 443 s each on 8 vCPUs (AMD EPYC, Intel Xeon).", "single points in HSE06, DD-PBE0, HISS, with the search for lower states, in our DFT code, 3 runs (154 to 155 atoms): 40 to 63 s each on one H100.", "HSE06 relaxation and single point, in our DFT code, 3 runs (154 to 155 atoms): 20 to 22 s each on one H100.", "the molecule O₂ in each method, in our DFT code (2 atoms): 59 s on one H200.", "r²SCAN force constants by finite differences, in our DFT code (155 atoms): 214 s on 8 vCPUs (AMD EPYC).", "single points in r²SCAN, HSE06, DD-PBE0, HISS, with the search for lower states, in our DFT code (155 atoms): 126 s on one H100.", "single points in HSE06, with the search for lower states, in our DFT code (155 atoms): 38 s on one H100."]}